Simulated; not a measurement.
{"formula": "YbCoGeH", "space_group": "P4/nmm", "property": "relaxed structure and formation energy", "method": {"name": "r²SCAN", "program": "our DFT code", "known_error": "On compounds other than oxides and halides in our tests, it missed measured formation enthalpies by 0.06 eV per atom and volumes by 1.6% on average. Its competing phases and elements may have used any of our builds. Put on one zero, their energies agreed within 0.13 meV per atom in nine of ten, but about one magnetic run in fifty ended in another state."}, "notes": ["The values with spin–orbit coupling rest on a further run, with no atom moved and the spins started along c. All the others leave it out. In our tests on six compounds, our DFT code and VASP differed by 0.01 eV per atom on average in the coupling's effect on the formation energy.", "The hull is built from a list of measured and predicted phases of these elements, in the same method. Most of those were relaxed by a learned potential and then loosely by DFT, which in a few left the potential's cell as it was.", "In our tests the cohesive energies of 22 transition metals missed by 0.4 eV per atom on average, and a compound carries its elements' errors in proportion.", "The states at the Fermi level are averaged over about 0.1 eV.", "The formation energy leaves out zero-point energy, which matters with so much hydrogen.", "Our list of phases has no other structure of this formula, so none was compared.", "r²SCAN binds trivalent Yb too weakly, by about 0.6 eV for each Yb atom beyond its usual error, and divalent YbCl₂ by 0.4, in our tests against measurement. It also puts Yb's filled 4f levels too high, which narrows the gap of a compound of divalent Yb or closes it."], "caution": "Some of these results are doubtful; see the notes after them.", "values": {"formation_energy_eV_per_atom": -0.589, "energy_above_hull_meV_per_atom": 0, "cohesive_energy_eV_per_atom": 3.83, "band_gap_eV": 0.0, "states_at_fermi_level_per_eV_per_atom": 1.07, "unenhanced_sommerfeld_coefficient_mJ_per_K2_per_mol_of_atoms": 2.53, "density_g_per_cm3": 9.17, "volume_Å3_per_atom": 13.83, "magnetic_order": "ferromagnetic", "kind_of_order_is_decided_in_this_method": false, "net_moment_μB_per_formula_unit": 0.31, "formation_energy_with_spin_orbit_eV_per_atom": -0.605, "band_gap_with_spin_orbit_eV": 0.0, "states_at_fermi_level_with_spin_orbit_per_eV_per_atom": 1.64, "dimensions_of_bonding": 3, "is_polar": false, "nearest_neighbours_Å": {"Yb–H": 2.25, "Co–Ge": 2.31}, "neighbours": {"Yb": "4 H at 2.25 Å, 4 Ge at 3.02 Å, 4 Co at 3.21 Å and 4 Yb at 3.58 Å [1 more Ge at 3.62 Å]", "Co": "4 Ge at 2.31 Å, 4 Co at 2.72 Å and 4 Yb at 3.21 Å", "Ge": "4 Co at 2.31 Å and 4 Yb at 3.02 Å [1 more Yb at 3.62 Å]", "H": "4 Yb at 2.25 Å [HYb₄ tetrahedron, angles 105 to 118°]"}, "shortest_distances_of_other_pairs_Å": {"Ge–Ge": 3.72}, "lowest_mixture_of_other_formulas": [{"formula": "YbCo2Ge2", "space_group": "I4/mmm", "share_of_atoms": 0.579, "formation_energy_eV_per_atom": -0.473, "structure_is_from": "the Materials Project"}, {"formula": "Yb4H9", "space_group": "I4/mmm", "share_of_atoms": 0.361, "formation_energy_eV_per_atom": -0.706, "structure_is_by_analogy": true}, {"formula": "Yb5Ge4", "space_group": "Pnma", "share_of_atoms": 0.042, "formation_energy_eV_per_atom": -0.854, "structure_is_from": "the Materials Project"}, {"formula": "Co", "share_of_atoms": 0.018}], "energy_above_that_mixture_meV_per_atom": -25}, "structure": {"origin_choice": 2, "cell": {"a": 3.85, "c": 7.466}, "sites": [["Yb", "2c", 0.25, 0.25, 0.3448], ["Co", "2a", 0.75, 0.25, 0], ["Ge", "2c", 0.25, 0.25, 0.8299], ["H", "2b", 0.75, 0.25, 0.5]], "relaxed_in": "r²SCAN", "before_relaxation": {"source": "a guess, made by putting other elements into another crystal's structure, and relaxing or resizing it with learned potentials", "space_group": "P4/nmm", "origin_choice": 2, "cell": {"a": 3.786, "c": 7.715}, "sites": [["Yb", "2c", 0.25, 0.25, 0.3449], ["Co", "2a", 0.75, 0.25, 0], ["Ge", "2c", 0.25, 0.25, 0.831], ["H", "2b", 0.75, 0.25, 0.5]]}}, "notes_on_the_results": {"notes": ["DFT reaches this structure both by itself and after a learned potential has taken the relaxation's first steps. No distortion of lower symmetry was looked for, except any that an order of spins or orbitals brings, so the crystal may be unstable against one.", "Through its 4 H, Yb shares edges with 4 Yb, and corners with 4 Yb (Yb–H–Yb 118°). That count leaves out Co and Ge.", "The formation energy is relative to fcc Yb, ferromagnetic fcc Co (lower in r²SCAN than its usual form), diamond Ge and H₂ molecules.", "The relaxed crystal is itself among the listed phases, one built by analogy with a form of CeCoGeH.", "The magnetic order is undecided, since the lowest states are too close to rank with confidence. DFT often gives a metal weak moments that the real one lacks, so this one's may not be real.", "Spin–orbit coupling's change in the states at the Fermi level is so large that it may come from a sharp peak in the density of states, and is then unreliable.", "Spin–orbit coupling takes its largest spin moment from 0.30 to 0.18 μB."]}, "run_times": {"relaxation_and_ground_state": ["The learned potential PET-OMat, first guess at the structure, which DFT may not use (8 atoms): 15 s on 4 vCPUs (Intel Xeon).", "Our DFT code, r²SCAN single point, 12 runs: from 11 s (8 atoms, 72 k-points, spin-polarised) to 47 s (8 atoms, 800 k-points, spin-polarised) on 4 vCPUs (Intel Xeon), summing to 5.2 min.", "Our DFT code, r²SCAN single point, 6 runs (16 atoms, spin-polarised): from 5 s (147 k-points, light settings) to 50 s (400 k-points) on 16 vCPUs, summing to 2.0 min.", "Our DFT code, r²SCAN relaxation (8 atoms, 384 k-points, spin-polarised, 7 steps): 7 s on 16 vCPUs (AMD EPYC).", "Our DFT code, r²SCAN relaxation (8 atoms, 128 k-points, spin-polarised, 5 steps): 24 s on 4 vCPUs (Intel Xeon).", "Our DFT code, r²SCAN single point with band energies (8 atoms, 800 k-points, bands at 175 k-points, spin-polarised): 13 s on 16 vCPUs (Intel Xeon).", "Our DFT code, r²SCAN single point with density of states (8 atoms, 216 k-points, 1,728-point k-mesh for the density of states, spin-polarised): 18 s on 16 vCPUs (Intel Xeon).", "Our DFT code, r²SCAN+SOC single point with density of states (8 atoms, 216 k-points, 1,728-point k-mesh for the density of states): 37 s on 16 vCPUs (Intel Xeon).", "Together these used 75 vCPU-minutes."]}}